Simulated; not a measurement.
{"formula": "Ca3PtSi3", "space_group": "C2/m", "property": "surface energy and work function", "of": {"face": "(2 0 -1)", "termination": "Ca, with Ca at 0.16 Å and CaSi at 0.27 Å beneath it as cut"}, "method": {"name": "r²SCAN on a slab", "program": "dft", "known_error": "In our r²SCAN tests, work functions were 0.2 eV too low on average and up to 0.7 (37 faces of 16 crystals), and five elements' mean surface energies within 21% of measurement; compounds' are untested."}, "notes": ["The surface stress is rough: in our test on one face of a metal, it went from 0.8 to 1.9 N/m with the mesh and the thickness.", "The cut breaks 19.3 Ca–Ca (3.68 to 3.78 Å), 14.1 Ca–Si (3.11 to 3.29 Å) and 3.5 Ca–Pt (3.05 Å) bonds per nm², for the two new faces together.", "The slab is bare and stoichiometric. A learned potential (PET-OMat) chose its cut and starting positions, from which r²SCAN relaxed it. A reconstruction may have been missed, and no other thickness was tried.", "The values leave out spin–orbit coupling."], "values": {"surface_energy_J_per_m2": 0.62, "work_function_eV": 2.37, "tensile_surface_stress_averaged_over_directions_N_per_m": 0.7, "outer_atoms_move_out_from_slab_middle_A": {"Ca": -0.06}}, "structure": {"cell": {"a": 10.578, "b": 4.366, "c": 13.96, "beta": 111.01}, "sites": [["Ca", "4i", 0.0321, 0, 0.379], ["Ca", "4i", 0.103, 0, 0.9221], ["Ca", "4i", 0.248, 0, 0.2306], ["Pt", "4i", 0.2477, 0, 0.6042], ["Si", "4i", 0.3624, 0, 0.4624], ["Si", "4i", 0.3979, 0, 0.9237], ["Si", "4i", 0.4524, 0, 0.7682]], "relaxed_in": "r²SCAN", "starting_structure": "a calculated one from the Alexandria database", "slab": {"atoms": 28, "thickness_A": 10.6, "surface_cell": {"a": 4.37, "b": 13.22, "gamma": 80.5}}}, "ground_state": {"method": "r²SCAN", "program": "dft", "energy_above_hull_meV_per_atom": 19, "magnetic_order": "none"}, "run_times": {"this_property": ["The learned potential PET-OMat, first guess at the structure, which DFT may not use (14 atoms): 8 s on 4 vCPUs (AMD EPYC).", "The learned potential PET-OMat, screening and relaxations of candidate slabs, 3 runs (at most 112 atoms): from 29 s (1 face) to 7.2 min (15 faces) on 16 vCPUs (AMD EPYC), summing to 8.4 min.", "r²SCAN relaxation in a fixed cell, 3 runs (cell with vacuum): from 28 s (14 atoms, 81 k-points, 6 steps) to 2.5 min (70 atoms, 12 k-points, 7 steps) on 16 vCPUs (Intel Xeon), summing to 3.8 min.", "r²SCAN single point, 6 runs: from 24 s (14 atoms, 169 k-points, cell with vacuum) to 2.2 min (70 atoms, 24 k-points, cell with vacuum) on 16 vCPUs (Intel Xeon), summing to 6.6 min.", "Together these used 5.0 vCPU-hours.", "These runs were for 3 cuts of its faces together."]}}